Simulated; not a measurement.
{"formula": "BiCoO3", "space_group": "Pnma", "property": "band gap and magnetic moments under pressure", "method": {"name": "r²SCAN+U (U = 2.3 eV on Co), from cells of slightly less and more volume with the shape and atoms relaxed, at 0 K", "program": "dft", "known_error": "In our tests of r²SCAN on nine mostly stiff crystals without moments, the gap's dE/d ln V was on average 1.0 eV from the measured one and its dE/dP 7 meV per GPa, though a soft crystal's error per GPa can be many times that, and those tests say nothing of a magnet's slopes."}, "notes": ["The slopes leave out spin–orbit coupling, which can change them.", "The remaining notes are on the crystal's structure and ground state.", "In our tests on oxides, the gap in r²SCAN with a U missed measured ones by 0.5 eV on average, and was about as often too wide as too narrow.", "r²SCAN+U can choose the wrong magnetic order, or give one to a crystal that really has none."], "caution": "Some of these results are doubtful; see the notes after them.", "values": {"gap_slope_with_pressure_meV_per_GPa": 2.2, "gap_slope_with_log_volume_eV": -0.37, "least_direct_gap_slope_with_log_volume_eV": -0.1, "log_moment_slope_with_log_volume": 0.25, "hydrostatic_bulk_modulus_GPa": 165}, "structure": {"cell": {"a": 5.529, "b": 7.914, "c": 5.389}, "sites": [["Bi", "4c", 0.0486, 0.25, 0.4982], ["Co", "4a", 0, 0, 0], ["O", "4c", 0.4695, 0.25, 0.5957], ["O", "8d", 0.2078, 0.5405, 0.6813]], "relaxed_in": "r²SCAN+U (U = 2.3 eV on Co)", "starting_structure": "a calculated one from the Materials Project"}, "ground_state": {"method": "r²SCAN+U", "program": "dft", "energy_above_hull_meV_per_atom": 102, "band_gap_eV": 1.1, "band_gap_with_spin_orbit_eV": 1.03, "magnetic_order": "antiferromagnetic", "kind_of_order_is_decided_in_this_method": false}, "notes_on_the_results": {"notes": ["With 2% less and more volume (steps of 0.02 in ln V), and the shape and atoms relaxed, in the same magnetic order, the pressure changes by +3.49 and −3.11 GPa, which is a bulk modulus of 165 GPa. Each 1% of volume changes a by 0.29%, b by 0.37% and c by 0.34%.", "The r²SCAN+U gap changes by +5 meV when squeezed and by −10 meV when stretched, so dE/d ln V is −0.37 eV and dE/dP is 2.2 meV per GPa. The two sides differ, so that slope is rough.", "The least direct gap changes by −1 meV when squeezed and by −5 meV when stretched, so its dE/d ln V is −0.10 eV and its dE/dP is 0.6 meV per GPa. The two sides differ, so that slope is rough.", "The integral of the spin density's size, which is 0.69 μB per atom, changes by −0.48% when squeezed and by +0.51% when stretched, so d ln m/d ln V is 0.25.", "A slope of under 1 eV in the volume is within the method's error, so even its sign is unsure.", "The remaining notes are on the crystal's structure and ground state.", "Another structure of this formula, one from the Materials Project in space group P4mm, lies 59 meV per atom below the crystal."]}, "run_times": {"this_property": ["r²SCAN+U relaxation in a fixed cell, 6 runs (20 atoms, 180 k-points, spin-polarised): from 34 s (2 steps) to 84 s (6 steps) on 16 vCPUs (AMD EPYC), summing to 6.2 min.", "r²SCAN+U single point with band energies, 3 runs (20 atoms, 180 k-points, spin-polarised): from 19 s (bands at 50 k-points) to 26 s (bands at 78 k-points) on 16 vCPUs (AMD EPYC), summing to 66 s.", "Together these used 2.0 vCPU-hours."]}}